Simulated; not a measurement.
{"formula": "Ta3N5", "space_group": "Cmcm", "property": "point defect", "of": {"defect": "interstitial Li"}, "method": {"name": "HSE06 supercell at one k-point, with the atoms relaxed from where r²SCAN left them after a search in PBEsol, and corrected for its size, with r²SCAN's changes of energy in a larger supercell of 160 atoms", "program": "VASP 6.6.1, with our DFT code for the band gap and the permittivities, and pydefect 0.10.1 for the correction", "known_error": "This sort of defect wasn't checked systematically, but donors' levels deeper than 0.1 eV were 0.3 eV from measured ones on average, and anion vacancies' 0.5 eV; those tests had no larger supercell and no relaxation in the hybrid."}, "notes": ["Charges from +1 to −1 were calculated, in a supercell of 80 atoms whose images lie 10.3 Å apart. There, at one mean-value k-point, away from Γ, VASP relaxed 13 defect structures with PBEsol, and then, with r²SCAN, the best at each charge that the defect held. A relaxation stops, often at its first step in the second functional, once it is predicted to gain under 4 meV more in the first or 8 meV in the second, and that gain is counted. One that runs out of steps may have up to 50 meV left. The size correction (after Kumagai and Oba) uses a static permittivity of 33 to 56 by axis.", "Only its likeliest places were calculated, so a lower one may have been missed. Only the nearest neighbours are listed, so longer bonds may be left out.", "A shallow level's depth isn't the hybrid's own, since the model takes its mass and permittivity from the study in r²SCAN.", "The remaining notes are on the crystal's structure and ground state.", "The gap in r²SCAN is typically 20 to 30% too narrow, by our tests."], "caution": "Some of these results are doubtful; see the notes after them.", "values": {"host_band_gap_eV": 2.24, "stable_charges": [1, 0], "transition_levels": [{"charges": "+1/0", "above_valence_band_eV": 2.24, "below_conduction_band_eV": 0.0, "kind": "shallow donor"}]}, "structure": {"cell": {"a": 3.873, "b": 10.26, "c": 10.296}, "sites": [["Ta", "4c", 0, 0.1968, 0.25], ["Ta", "8f", 0, 0.1334, 0.56], ["N", "4c", 0, 0.7631, 0.25], ["N", "8f", 0, 0.047, 0.1188], ["N", "8f", 0, 0.3079, 0.0741]], "relaxed_in": "r²SCAN", "starting_structure": "a measured one from the Crystallography Open Database"}, "ground_state": {"method": "r²SCAN", "program": "our DFT code", "energy_above_hull_meV_per_atom": 0, "magnetic_order": "none"}, "notes_on_the_results": {"notes": ["VASP then relaxed the perfect cell and two of the defect's structures in HSE06, on the same lattice. The perfect cell's atoms moved by up to 0.01 Å, which gained 0.02 eV, and the defect's structures were given the same moves beforehand. The valence-band top is the perfect cell's highest level, moved by r²SCAN's step from its k-point to the true top, and the gap of 2.2 eV is HSE06's by our DFT code. These values leave out spin–orbit coupling, which hardly changes the ground state's gap.", "With r²SCAN, VASP also relaxed the states that are stable or nearly so in a larger supercell, of 160 atoms whose images lie 12.9 Å apart, and corrected them likewise. That changed their energies by −0.01 eV at +1. HSE06 wasn't run in that cell, and its energies at those charges are given the same changes.", "As the Fermi level rises through the gap, the defect's charge goes from +1 to 0. (+1/0) is shallow: no deeper state of its electron was found, and a hydrogen-like model with a calculated band mass of 0.46 free-electron masses binds it by under 0.01 eV. No negative state was found to be stable in the gap.", "Counting from the valence-band top, the study from r²SCAN's energies, in the same gap, has (+1/0) shallow, under 0.01 eV from the conduction-band bottom by a hydrogen-like model.", "At a charge of +1, it has 7 N at 2.27 to 2.69 Å.", "In HSE06 some of the charge is in a band at a charge of 0, so that state is left out.", "The defect's own relaxation in HSE06 gained 0.00 eV at +1.", "These further numbers aren't settled. A state at a charge of 0 isn't counted, since some of the charge is in a band. If it is counted, then by HSE06's own states, at +1 and 0, (+1/0) lies 0.34 eV inside the conduction band. The energy of so spread an electron depends on the cell. At its one k-point, the perfect crystal's lowest empty level lies 0.55 eV above the conduction-band bottom, and the electron gains up to 0.13 eV by exchange with itself."]}, "run_times": {"this_property": ["Our DFT code, r²SCAN single point (16 atoms, 48 k-points): 7 s on 4 vCPUs (AMD EPYC).", "Our DFT code, HSE06 single point with band energies (16 atoms, 81 k-points, bands at 10 k-points): 2.4 min on 16 vCPUs (AMD EPYC).", "Our DFT code, r²SCAN single point with band energies (16 atoms, 96 k-points, bands at 4 k-points): 10 s on 4 vCPUs (AMD EPYC).", "Our DFT code, r²SCAN DFPT Γ-point phonons, permittivity and Born charges with their ground state (16 atoms, 80 k-points, further k-points of its own for the field's response): 58 s on 16 vCPUs (Intel Xeon).", "pydefect, finite-size charge corrections, 17 runs: 2 to 3 s each on 4 vCPUs (AMD EPYC), summing to 42 s.", "Its runs, timed or not, include those on the perfect crystal, and the semilocal search for the defect's structures."]}}